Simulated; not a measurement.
{"formula": "YBiSe3", "space_group": "P2_1/m", "property": "point defect", "of": {"defect": "F on Se's site", "site": ["Se", "2e", 0.9761, 0.25, 0.6638]}, "method": {"name": "HSE06 supercell at one k-point, with the atoms held where r²SCAN+rVV10 left them after a search in PBEsol, and corrected for its size", "program": "VASP 6.6.1, with our DFT code for the band gap and the permittivities, and pydefect 0.10.1 for the correction"}, "notes": ["Charges from +1 to −1 were calculated, in a supercell of 50 atoms whose images lie 10.9 Å apart. There, at one mean-value k-point, away from Γ, VASP relaxed 13 defect structures with PBEsol, and then, with r²SCAN+rVV10, the best at each charge that the defect held. A relaxation stops, often at its first step in the second functional, once it is predicted to gain under 4 meV more in the first or 8 meV in the second, and that gain is counted. One that runs out of steps may have up to 50 meV left. The size correction (after Kumagai and Oba) uses a static permittivity of 12 to 38 by axis. Of three sites it is on the one that is lowest at a charge of +1, by 0.33 and 0.72 eV in PBEsol. Its other charges were started only there, and on another site its levels may differ.", "Only the nearest neighbours are listed, so longer bonds may be left out.", "The remaining notes are on the crystal's structure and ground state.", "Without spin–orbit coupling, the gap in r²SCAN+rVV10 of a compound of Pb, Bi or Po can be far wider than the real one, as it is in PbTe and Bi₂Te₃.", "With spin–orbit coupling a gap in r²SCAN+rVV10 is usually too narrow, so it needn't be nearer the real one than the gap without."], "caution": "Some of these results are doubtful; see the notes after them.", "values": {"host_band_gap_eV": 1.92, "stable_charges": null, "transition_levels": [{"charges": "+1/0", "above_valence_band_eV": null, "below_conduction_band_eV": null}, {"charges": "0/-1", "above_valence_band_eV": null, "below_conduction_band_eV": null}]}, "structure": {"cell": {"a": 7.117, "b": 4.118, "c": 10.389, "beta": 100.81}, "sites": [["Y", "2e", 0.235, 0.25, 0.4784], ["Bi", "2e", 0.3505, 0.25, 0.8555], ["Se", "2e", 0.5559, 0.25, 0.3531], ["Se", "2e", 0.748, 0.25, -0.0154], ["Se", "2e", 0.9761, 0.25, 0.6638]], "relaxed_in": "r²SCAN+rVV10", "starting_structure": "a calculated one from the Alexandria database"}, "ground_state": {"method": "r²SCAN+rVV10", "program": "our DFT code", "energy_above_hull_meV_per_atom": 36, "magnetic_order": "none"}, "notes_on_the_results": {"notes": ["VASP then ran HSE06 on four of the defect's structures and on the perfect cell, with the atoms held. Those are the states that were stable in r²SCAN or might become so, and the hybrid hasn't tested any other charge. The valence-band top is the perfect cell's highest level, moved by r²SCAN's step from its k-point to the true top, and the gap of 1.9 eV is HSE06's by our DFT code. These values leave out spin–orbit coupling, which narrows the ground state's gap by 0.78 eV.", "As the Fermi level rises through the gap, the defect's charge seems to go from +1 to 0, then −1. (+1/0) isn't settled: at a charge of 0, the study in r²SCAN, with self-interaction taken out, traps its electron, and the hybrid binds it less than that study does, and by under 0.6 eV if at all, on a structure from that study. Whatever that state's energy, the charges +1 and −1 cross 1.84 eV above the valence-band top and 0.08 eV below the conduction-band bottom, so the donor level is at least that deep. (0/−1) isn't settled: at a charge of 0, the study in r²SCAN, with self-interaction taken out, traps its electron, and the hybrid binds it less than that study does, and by under 0.6 eV if at all, on a structure from that study. The charge of −1 may not be stable at all, since the state at a charge of 0 may lie lower.", "Counting from the valence-band top, the study from r²SCAN+rVV10's energies, in the same gap, has (+1/0) at 1.48 eV. That study's energy at a charge of 0 isn't plain r²SCAN's, whose self-interaction tends to spread a carrier. The trapped electron's energy is taken from its orbital, as calculated in the same structure without that carrier.", "At a charge of +1, it has 3 Y at 2.36 to 2.48 Å, where Se had 3 Y at 2.80 to 2.90 Å and 1 Bi at 3.01 Å (of which 1 Bi is now 3.75 Å away), and lies 0.9 Å off the site. At a charge of −1, it has 3 Y at 2.30 to 2.46 Å, where Se had 3 Y at 2.80 to 2.90 Å and 1 Bi at 3.01 Å (of which 1 Bi is now 3.55 Å away), and lies 1.0 Å off the site.", "With self-interaction taken out, the study in r²SCAN traps an electron 0.43 eV from the conduction-band bottom, at a charge of 0. Methods can differ by half an eV or more on such a carrier, even on one structure.", "These further numbers aren't settled. A state at a charge of 0 isn't counted, since a carrier is bound less than in r²SCAN with its self-interaction taken out. If it is counted, then by HSE06's own states, at +1, 0 and −1, (+1/0) lies 0.17 eV below the conduction-band bottom, and (0/−1) lies 0.00 eV below the conduction-band bottom.", "No starting structure put a second electron into the first one's distortion, so a state with two may lie lower than any here, which would deepen its level or add one."], "on_the_method": {"known_error": "Twenty donors' levels were 0.13 eV from measured ones on average, but the eight deeper than 0.1 eV were 0.3 off and the worst 1.2."}}, "run_times": {"this_property": ["Our DFT code, r²SCAN single point, 2 runs (10 atoms): 10 s (36 k-points) and 18 s (144 k-points) on 4 vCPUs (AMD EPYC).", "Our DFT code, r²SCAN single point with band energies (10 atoms, 36 k-points, bands at 89 k-points): 8 s on 16 vCPUs (AMD EPYC).", "Our DFT code, r²SCAN single point with band energies, 2 runs (10 atoms, 36 k-points): 14 s (bands at 19 k-points) and 16 s (bands at 41 k-points) on 4 vCPUs (AMD EPYC).", "Our DFT code, HSE06 single point with band energies (10 atoms, 36 k-points, bands at 5 k-points): 2.4 min on 16 vCPUs (AMD EPYC).", "Our DFT code, r²SCAN single point with band energies (10 atoms, 72 k-points, bands at 4 k-points): 16 s on 4 vCPUs (AMD EPYC).", "Our DFT code, r²SCAN DFPT Γ-point phonons, permittivity and Born charges with their ground state (10 atoms, 48 k-points, further k-points of its own for the field's response): 1.7 min on 16 vCPUs (AMD EPYC).", "pydefect, finite-size charge corrections, 20 runs: 2 to 5 s each on 4 vCPUs (AMD EPYC), summing to 62 s.", "Its runs, timed or not, include those on the perfect crystal, and the semilocal search for the defect's structures."]}}